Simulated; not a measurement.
{"formula": "Sc3Zr3RuTe2", "space_group": "P-62m", "property": "optical response and colour of a metal", "method": {"name": "r²SCAN", "program": "dft", "known_error": "In our tests on 21 metals, its reflectance near 633 nm missed the measured one by 4 percentage points in the median, but by 19 to 28 in copper, TiN and AuAl₂, and in an earlier test by 38 in VN."}, "notes": ["The spectrum is that of independent particles, without local fields or spin–orbit coupling. The free electrons' damping isn't calculated, but taken as 0.1 eV. The transitions between bands are smeared by 0.1 eV, and their lifetimes, which would smooth peaks and dips, are left out.", "A reflectance is a flat surface's at normal incidence, and the colour is that of its mirror reflection in daylight. They and ε are means over polarisations. The film is free-standing and has that mean ε, and the sunlight is AM1.5G. The sphere is far smaller than the wavelength, and a value for a range is a mean over photon energy. The dip is the lowest clear local minimum from 390 to 750 nm, and its place is only rough.", "The lowest plasmon is taken as the first energy at which ε₁ rises through zero with an ε₂ under 2, or under 5 if that zero is sharp. The strongest peak of energy loss can lie far higher. Over 8 eV ε₁ often grazes zero, so the plasmon can be many eV wide, and another zero could have counted. Its energy hasn't been tested against measurement."], "values": {"unscreened_plasma_energy_of_free_electrons_eV": 2.5, "least_unscreened_plasma_energy_over_polarisations_eV": 1.51, "polarisation_of_plasmon_and_onset": "along c", "lowest_plasmon_eV": 16.4, "interband_onset_eV": null, "reflectance_percent": {"450 nm": 44, "550 nm": 48, "633 nm": 52, "650 nm": 53}, "permittivity_at_633_nm": {"ε1": -0.28, "ε2": 16}, "dip_in_reflectance": {"wavelength_nm": 480, "reflectance_percent": 41}, "interband_ε2": {"0.5 eV": 60, "0.75 eV": 49, "1 eV": 37, "1.25 eV": 29, "1.5 eV": 20, "2 eV": 15, "3 eV": 13, "5 eV": 8.1}, "plasmonic_quality_−ε1/ε2_at_633_nm": 0.02, "colour_CIELAB": {"L*": 74, "a*": 3, "b*": 5, "C*": 6}, "sunlight_absorbed_by_an_opaque_piece_percent": 45, "daylight_through_a_10_nm_film_percent": 31, "width_of_hyperbolic_range_eV": 0.0, "absorption_of_a_small_sphere_in_water_um2_per_um3": {"400 to 700 nm": 16, "700 to 1350 nm": 5.8}, "mean_interband_ε2_from_800_to_2500_nm": 38}, "structure": {"cell": {"a": 7.881, "c": 3.685}, "sites": [["Sc", "3f", 0.3978, 0, 0], ["Zr", "3g", 0.7553, 0, 0.5], ["Ru", "1a", 0, 0, 0], ["Te", "2d", "1/3", "2/3", 0.5]], "relaxed_in": "r²SCAN", "starting_structure": "a calculated one from the Open Quantum Materials Database"}, "ground_state": {"method": "r²SCAN", "program": "dft", "energy_above_hull_meV_per_atom": 38, "magnetic_order": "none"}, "notes_on_the_results": {"notes": ["The free electrons' plasma energy is 2.50 eV (1.5 across c and 3.8 along c). The plasmon is given for light polarised along c, where the crystal conducts best. That polarisation's ε₁ first rises through zero at 2.48 eV, but with an ε₂ of 9.1 that is too damped to count as a plasmon. The lowest zero that is sharp, or has little loss, is the plasmon at 16.40 eV.", "Up to 8 eV, the mean ε₂ of the transitions between bands has a local peak of 16 at 3.4 eV. For light polarised along c, the ε₂ of the transitions between bands is already over 1 at 0.3 eV, the lowest energy that is looked at, so no onset is given. A clear window, in which it stays under 1 just above the plasmon, is looked for only where the plasmon lies under 5 eV.", "At 633 nm, by axis, ε is 3.8 + 17i across c and −8.5 + 14i along c. Depending on the polarisation, it reflects 47% across c and 63% along c, a contrast of 16 points.", "Between 0.5 and 5 eV, a small sphere of it in water absorbs with its most prominent peak at 2.44 eV, where its cross-section for each volume is 19 μm² per μm³ and ε is −0.66 + 9.4i for the polarisation that absorbs most. By 5 eV that cross-section has risen further, to 59. The sphere's plasmon needs ε₁ near −3.5 and a small ε₂.", "From 1.59 eV to 2.47 eV, ε₁ is negative for one polarisation and positive for another, and that is the widest of several such stretches. But to count as hyperbolic it has to be larger in size than ε₂ in both, and no such range is 0.05 eV wide. Within that stretch it comes nearest at 1.92 eV, where ε is 3.9 + 16i across c and −9.5 + 16i along c."]}, "run_times": {"this_property": ["r²SCAN single point with independent-particle optics (9 atoms, 432 k-points, 154 bands, k·p interpolation between the k-points): 1.8 min on 4 vCPUs (AMD EPYC)."]}}